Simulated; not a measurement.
{"formula": "LaMg10Ag2", "space_group": "Fmmm", "property": "relaxed structure and formation energy", "method": {"name": "r²SCAN", "program": "dft", "known_error": "On alloys and other crystals with few anions or none in our tests, it missed measured formation enthalpies by 0.05 eV per atom and volumes by 1.5% on average. Its competing phases and elements may have used any of our builds. Put on one zero, their energies agreed within 0.13 meV per atom in nine of ten, but about one magnetic run in fifty ended in another state."}, "notes": ["A learned potential took the relaxation's first steps, and DFT finished it. No distortion of lower symmetry was looked for, except any that an order of spins or orbitals brings, so the crystal may be unstable against one.", "The hull is built from a list of measured and predicted phases of these elements, in the same method. Most of those were relaxed by a learned potential and then loosely by DFT, which in a few left the potential's cell as it was.", "In our tests the cohesive energies of 22 transition metals missed by 0.4 eV per atom on average, and a compound carries its elements' errors in proportion.", "The states at the Fermi level are averaged over about 0.1 eV.", "A label such as Mg1 counts that element's sites, in the structure's order.", "The formation energy is relative to double hcp La, hcp Mg and fcc Ag.", "Our list of phases has no other structure of this formula, so none was compared."], "structure": {"cell": {"a": 5.704, "b": 14.333, "c": 14.404}, "sites": [["La", "4a", 0, 0, 0], ["Mg", "8e", 0.25, 0.25, 0], ["Mg", "16m", 0, 0.1037, 0.3875], ["Mg", "16m", 0, 0.1687, 0.1803], ["Ag", "8d", 0.25, 0, 0.25]], "relaxed_in": "r²SCAN", "before_relaxation": {"source": "a calculated one from the Alexandria database", "space_group": "Fmmm", "cell": {"a": 5.703, "b": 14.445, "c": 14.455}, "sites": [["La", "4a", 0, 0, 0], ["Mg", "8e", 0.25, 0.25, 0], ["Mg", "16m", 0, 0.1032, 0.3887], ["Mg", "16m", 0, 0.1686, 0.1805], ["Ag", "8d", 0.25, 0, 0.25]]}}, "values": {"formation_energy_eV_per_atom": -0.13, "energy_above_hull_meV_per_atom": 9, "cohesive_energy_eV_per_atom": 2.19, "band_gap_eV": 0.0, "states_at_fermi_level_per_eV_per_atom": 0.49, "unenhanced_sommerfeld_coefficient_mJ_per_K2_per_mol_of_atoms": 1.15, "density_g_per_cm3": 3.37, "volume_Å3_per_atom": 22.65, "magnetic_order": "none", "dimensions_of_bonding": 3, "is_polar": false, "nearest_neighbours_Å": {"Ag–Ag": 2.85, "Mg–Mg": 2.85, "Mg–Ag": 2.86, "La–Mg": 3.55}, "neighbours": {"La": "16 Mg (4 at 3.55, 8 at 3.60 and 4 at 3.86 Å) and 4 Ag at 3.87 Å", "Mg1": "10 Mg (2 at 2.85, 4 at 3.01 and 4 at 3.18 Å) and 2 La at 3.86 Å [icosahedron]", "Mg2": "2 Ag at 2.86 Å, 8 Mg at 2.97 to 3.41 Å and 2 La at 3.60 Å [distorted icosahedron]", "Mg3": "2 Ag at 2.98 Å, 11 Mg at 3.08 to 3.68 Å and 1 La at 3.55 Å", "Ag": "2 Ag at 2.85 Å, 8 Mg (4 at 2.86 and 4 at 2.98 Å) and 2 La at 3.87 Å [icosahedron]"}, "lowest_mixture_of_other_formulas": [{"formula": "LaMg9Ag2", "space_group": "I4_1/amd", "share_of_atoms": 0.761, "formation_energy_eV_per_atom": -0.148, "structure_is_from": "Alexandria"}, {"formula": "LaMg11Ag", "space_group": "C2/m", "share_of_atoms": 0.175, "formation_energy_eV_per_atom": -0.108, "structure_is_from": "Alexandria"}, {"formula": "Mg26Ag7", "space_group": "Fm-3", "share_of_atoms": 0.064, "formation_energy_eV_per_atom": -0.117, "structure_is_from": "the Materials Project"}], "energy_above_that_mixture_meV_per_atom": 9}, "notes_on_the_results": {"notes": ["The relaxed crystal is itself among the listed phases, one from Alexandria.", "No moments survive from a start with parallel spins."]}, "run_times": {"relaxation_and_ground_state": ["The learned potential PET-MAD, first guess at the structure, which DFT may not use (13 atoms): 15 s on 4 vCPUs (AMD EPYC).", "r²SCAN single point, 3 runs (13 atoms): from 14 s (32 k-points, spin-polarised) to 24 s (108 k-points, spin-polarised, light settings) on 4 vCPUs (AMD EPYC), summing to 52 s.", "r²SCAN single point (13 atoms, 320 k-points): 12 s on 16 vCPUs (AMD EPYC).", "r²SCAN relaxation, 2 runs (13 atoms): 15 s (160 k-points, 5 steps) and 17 s (320 k-points, 4 steps) on 16 vCPUs (AMD EPYC).", "r²SCAN single point with band energies (13 atoms, 160 k-points, bands at 136 k-points): 15 s on 16 vCPUs (AMD EPYC).", "Together these used 20 vCPU-minutes."]}}